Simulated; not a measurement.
{"formula": "Sc6As2P3Se", "space_group": "C2/m", "property": "Bader charges", "method": {"name": "r²SCAN, with Bader's analysis of the density", "program": "our DFT code", "known_error": "In our tests on over 100 crystals, our DFT code's and VASP's mean charges of an element differed by 0.01 e in the median, and by about 0.3 e at most, in perchlorates, where our DFT code's match a calculation with all the electrons."}, "notes": ["A Bader charge is not an oxidation state: in a salt it's usually smaller, and in an alloy it also counts how the atoms share the space.", "Our own script averages the atoms' charges, and gives any maximum of the density on a bond between two like atoms of a non-metal or metalloid to those atoms.", "Electrons between the atoms, as in an electride, count as an atom's unless the density has a maximum there."], "values": {"mean_charges_e": {"Sc": 1.69, "As": -1.68, "P": -1.8, "Se": -1.39}, "mean_basin_volumes_Å3": {"Sc": 10.8, "As": 29.4, "P": 27.7, "Se": 28.5}}, "structure": {"cell": {"a": 16.627, "b": 3.809, "c": 7.638, "beta": 103.42}, "sites": [["Sc", "4i", 0.1654, 0, 0.0873], ["Sc", "4i", 0.171, 0, 0.5805], ["Sc", "4i", 0.4983, 0, 0.7626], ["As", "4i", 0.3339, 0, 0.1681], ["P", "2a", 0, 0, 0], ["P", "4i", 0.3345, 0, 0.6664], ["Se", "2c", 0, 0, 0.5]], "relaxed_in": "r²SCAN", "starting_structure": "a calculated one from the Alexandria database"}, "ground_state": {"method": "r²SCAN", "program": "our DFT code", "energy_above_hull_meV_per_atom": 3, "magnetic_order": "none"}, "run_times": {"this_property": ["Our DFT code, r²SCAN single point with Bader charges (12 atoms, 450 k-points): 19 s on 16 vCPUs (AMD EPYC)."]}}